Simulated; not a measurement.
{"formula": "Li2BeGeO4", "space_group": "I-4", "property": "relaxed structure and formation energy", "method": {"name": "r²SCAN", "program": "dft", "known_error": "On oxides and halides in our tests, it missed measured formation enthalpies by 0.07 eV per atom and volumes by 1% on average. Its competing phases and elements may have used any of our builds. Put on one zero, their energies agreed within 0.13 meV per atom in nine of ten, but about one magnetic run in fifty ended in another state."}, "notes": ["A learned potential took the relaxation's first steps, and DFT finished it. No distortion of lower symmetry was looked for, except any that an order of spins or orbitals brings, so the crystal may be unstable against one.", "The hull is built from a list of measured and predicted phases of these elements, in the same method. Most of those were relaxed by a learned potential and then loosely by DFT, which in a few left the potential's cell as it was.", "A label such as Li1 counts that element's sites, in the structure's order.", "The formation energy is relative to bcc Li, hcp Be, diamond Ge and O₂ molecules.", "The gap in r²SCAN is typically 20 to 30% too narrow, by our tests."], "values": {"formation_energy_eV_per_atom": -2.353, "energy_above_hull_meV_per_atom": 18, "cohesive_energy_eV_per_atom": 5.13, "band_gap_eV": 5.39, "gap_is_direct": true, "least_direct_gap_eV": 5.39, "density_g_per_cm3": 3.56, "volume_Å3_per_atom": 9.31, "magnetic_order": "none", "dimensions_of_bonding": 3, "is_polar": false, "nearest_neighbours_Å": {"Be–O": 1.65, "Ge–O": 1.76, "Li–O": 1.96}, "neighbours": {"Li1": "4 O at 1.97 Å [LiO₄ tetrahedron, angles 103 to 124°]", "Li2": "4 O at 1.96 Å [LiO₄ tetrahedron, angles 106 to 118°]", "Be": "4 O at 1.65 Å [BeO₄ tetrahedron]", "Ge": "4 O at 1.76 Å [GeO₄ tetrahedron]", "O": "1 Be at 1.65 Å, 1 Ge at 1.76 Å and 2 Li at 1.96 and 1.97 Å"}, "shortest_distances_of_other_pairs_Å": {"Li–Li": 2.93, "Li–Be": 2.93, "Li–Ge": 2.93, "Be–Ge": 2.93}, "lowest_mixture_of_other_formulas": [{"formula": "Li2GeO3", "space_group": "C2/c", "share_of_atoms": 0.75, "formation_energy_eV_per_atom": -2.133, "structure_is_by_analogy": true}, {"formula": "BeO", "space_group": "P6_3mc", "share_of_atoms": 0.25, "formation_energy_eV_per_atom": -2.978, "structure_is_from": "the Materials Project"}], "energy_above_that_mixture_meV_per_atom": -8}, "structure": {"cell": {"a": 4.371, "c": 7.792}, "sites": [["Li", "2a", 0, 0, 0], ["Li", "2c", 0, 0.5, 0.25], ["Be", "2b", 0, 0, 0.5], ["Ge", "2d", 0, 0.5, 0.75], ["O", "8g", 0.2003, 0.2392, 0.6197]], "relaxed_in": "r²SCAN", "before_relaxation": {"source": "a guess, made by putting other elements into a structure that a learned potential had relaxed, and scaling its cell", "space_group": "I-4", "cell": {"a": 4.499, "c": 8.136}, "sites": [["Li", "2a", 0, 0, 0], ["Li", "2c", 0, 0.5, 0.25], ["Be", "2b", 0, 0, 0.5], ["Ge", "2d", 0, 0.5, 0.75], ["O", "8g", 0.2168, 0.2417, 0.6172]]}}, "notes_on_the_results": {"notes": ["Through its 4 O, each Li shares corners with 4 Li (Li–O–Li 96°), 4 Be and 4 Ge. Through its 4 O, Be shares corners with 8 Li and 4 Ge. Through its 4 O, Ge shares corners with 8 Li and 4 Be.", "The crystal lies 18 meV per atom above another structure of this formula, one from our own calculations in space group Pc. That structure has a formation energy of −2.370 eV per atom and 9.3 Å³ per atom, and is listed with 16 atoms in its primitive cell. On its own mesh of k-points, that structure's gap is 5.5 eV in r²SCAN.", "The Li₂GeO₃ in the mixture lies 5 meV per atom below a measured form, which is in space group Cmc2_1 (COD 8103600).", "No moments survive from a start with parallel spins.", "The band gap is direct, at Γ."]}, "run_times": {"relaxation_and_ground_state": ["The learned potential PET-MAD, first guess at the structure, which DFT may not use (8 atoms): 15 s on 4 vCPUs (Intel Xeon).", "r²SCAN single point, 2 runs (8 atoms): 5 s (128 k-points, spin-polarised) and 6 s (576 k-points) on 4 vCPUs (Intel Xeon).", "r²SCAN relaxation (8 atoms, 128 k-points, 7 steps): 10 s on 4 vCPUs (Intel Xeon).", "r²SCAN single point with band energies, 2 runs (8 atoms, 128 k-points): 3 s (bands at 3 k-points) and 6 s (bands at 126 k-points) on 4 vCPUs (Intel Xeon).", "Together these used 3.0 vCPU-minutes."]}}